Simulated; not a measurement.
{"formula": "ZnGa4As4S", "space_group": "R3m", "property": "pair of antisites", "of": {"defect": "Ga and Zn on each other's sites", "charge": 0}, "method": {"name": "r²SCAN supercell, relaxed in a fixed cell", "program": "dft", "known_error": "It wasn't checked against measurement; in our tests larger cells changed it by up to 0.52 eV, and may change it by more where the two atoms aren't neighbours or leave their sites."}, "notes": ["Two nearby atoms of unlike elements, from among As, Ga and Zn, were exchanged in a supercell of 70 atoms that repeats every 10.5 Å, and all atoms were relaxed in the fixed cell.", "Only the neutral defect was calculated, though in a crystal with a gap a charged one may cost less.", "An element's sites are numbered in the order in which the structure lists them."], "structure": {"cell": {"a": 3.977, "c": 48.6}, "sites": [["Zn", "3a", 0, 0, 0], ["Ga", "3a", 0, 0, 0.1994], ["Ga", "3a", 0, 0, 0.3978], ["Ga", "3a", 0, 0, 0.6003], ["Ga", "3a", 0, 0, 0.7985], ["As", "3a", 0, 0, 0.1486], ["As", "3a", 0, 0, 0.5496], ["As", "3a", 0, 0, 0.7477], ["As", "3a", 0, 0, 0.9505], ["S", "3a", 0, 0, 0.3501]], "relaxed_in": "r²SCAN", "starting_structure": "a calculated one, made by putting other elements into a structure from the Materials Project or the Crystallography Open Database and relaxing it with the learned potential PET-OMat"}, "values": {"energy_to_exchange_two_nearby_atoms_eV": 0.49}, "ground_state": {"method": "r²SCAN", "program": "dft", "energy_above_hull_meV_per_atom": 22, "magnetic_order": "none"}, "notes_on_the_results": {"notes": ["The cheapest pair is Ga2–Zn (3.88 Å), whose exchange takes 0.49 eV.", "The mean distance to the atoms that were nearest to each site goes from 2.40 to 2.40 Å with Zn on Ga2's site (3 As and 1 S) and from 2.43 to 2.40 Å with Ga on Zn's site (1 As and 3 S).", "The crystal's gap in r²SCAN is 1.04 eV, and the swap leaves no level deep in it, and no free electrons or holes.", "A learned potential (PET-OMat) gave DFT its first guesses, and found no other low minimum by pushing the atoms around this pair, leaving aside any in which it goes back. Also relaxed: Ga4–Zn (6.81 Å), 0.33 eV higher; Ga1–Zn (6.90 Å), 0.51 eV higher; Ga3–Zn (3.96 Å), 0.57 eV higher. Further pairs were relaxed only with that potential, which puts As1–Ga1 (2.47 Å), As3–Ga4 (2.47 Å), As2–Ga3 (2.47 Å) and 17 more higher, though it can misrank them.", "The remaining notes are on the crystal's structure and ground state.", "At its size, the gap in r²SCAN is typically 20 to 40% too narrow, by our tests, and can be under half the real one."]}, "run_times": {"this_property": ["The learned potential PET-OMat, relaxations of a supercell with an antisite pair (70 atoms, 24 defect positions): 45 s on 16 vCPUs (AMD EPYC).", "r²SCAN relaxation in a fixed cell, 5 runs (70 atoms, 4 k-points): from 30 s to 40 s (both of those: 4 steps) on 16 vCPUs (AMD EPYC), summing to 2.9 min.", "r²SCAN single point, 9 runs (70 atoms): from 38 s (4 k-points, spin-polarised) to 62 s (12 k-points) on 16 vCPUs (AMD EPYC), summing to 6.9 min.", "r²SCAN single point, 2 runs (10 atoms): 10 s (28 k-points) and 20 s (84 k-points) on 4 vCPUs (AMD EPYC).", "Together these used 2.8 vCPU-hours.", "Its runs, timed or not, include those on the perfect crystal."]}}